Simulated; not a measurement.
{"formula": "UReB4", "space_group": "Cmmm", "property": "altermagnetism and spin splitting", "method": {"name": "r²SCAN", "program": "dft", "known_error": "Its classing of a given order agreed with a second analysis for all 137 antiferromagnets in our tests, so it is as sure as the calculated order and structure."}, "notes": ["The values leave out spin–orbit coupling.", "The remaining notes are on the crystal's structure and ground state.", "A partly filled 5f shell has several states in r²SCAN, and a calculation can end in one that is up to 0.1 eV per atom above the lowest, with another gap and another ranking of the magnetic orders. In our tests, r²SCAN's volumes for metals with moments on uranium ran from 4% too small to 7% too large.", "The moments on uranium are the spins alone, without the orbital moment, which opposes the spin and is usually as large or larger. The real moments on uranium, and their order, may be quite different, and in many such metals they vanish.", "DFT can miss strong correlation in the 5f bands of uranium, so the real states at the Fermi level may be quite different.", "r²SCAN can give a metal moments that are too large, or that the real one lacks, and can choose the wrong order."], "structure": {"cell": {"a": 7.322, "b": 9.367, "c": 3.607}, "sites": [["U", "4i", 0, 0.2004, 0], ["Re", "4g", 0.314, 0, 0], ["B", "4h", 0.1212, 0, 0.5], ["B", "4j", 0, 0.4071, 0.5], ["B", "8q", 0.2239, 0.3417, 0.5]], "relaxed_in": "r²SCAN", "starting_structure": "a calculated one from the Materials Project"}, "values": {"is_altermagnet": false, "largest_spin_moment_within_a_sphere_μB": 1.32}, "ground_state": {"method": "r²SCAN", "program": "dft", "energy_above_hull_meV_per_atom": 0, "magnetic_order": "antiferromagnetic"}, "notes_on_the_results": {"notes": ["In the calculated order, spins are opposed in all of the U–U pairs at 3.61 Å and in all at 3.75 Å. The real crystal's pattern can be another.", "It isn't an altermagnet, since a translation takes one spin's atoms to the other's, which makes the two spins' bands the same at every k-point. None of the orders that were searched is one.", "The remaining notes are on the crystal's structure and ground state.", "Spin–orbit coupling takes the ground state's density of states at the Fermi level from 0.33 to 0.45 per eV per atom."]}}